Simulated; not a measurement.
{"step": "SiBr3* → SiBr2* + Br*", "face": "Mo₅Si₃(110)", "about": "Part of a network of reactions for the thermal atomic layer deposition of Mo5Si3 on itself. The slab was cut from the crystal at rev-vdW-DF2's lattice (a = 9.661, c = 4.905 Å), and is 6.8 Å thick, with its lowest 39% of atoms held and Si outermost. In rev-vdW-DF2 it had the lowest surface energy of 18 endings of 3 low-index faces that aren't polar, each in its smallest cell, at chemical potentials midway between those of the film's equilibria with its two neighbouring solids. In rev-vdW-DF2's tests of this slab with Cl, CO and an adatom, a finer k-mesh than the energies' moved an energy of adsorption by up to 0.01 eV (0.7%), a wider cell (where the site was the same) by 0.010 eV (0.5%), and more held layers by 0.11 eV (5.8%), where the percentages are of those energies' mean size.", "method": "Plane-wave PAW DFT in our DFT code. rev-vdW-DF2 made the structures and vibrations, from starts that learned potentials proposed, and r²SCAN+rVV10, optB88-vdW and RPBE are single points on those structures. optB88-vdW is close kin to rev-vdW-DF2, so their agreement shows little, and RPBE has no dispersion, so it binds large fragments too weakly. A star marks what is adsorbed. Each fragment is alone in its cell on a clean face, where a film that grows is crowded and rough. Energies are electronic, with no zero-point energy unless they say so. The slab is Mo30Si24, with its lowest 21 atoms held, in a cell of 1.01 nm² by 22.5 Å, with a dipole correction. Its k-mesh is 2×2 shifted for structures and 3×3 for energies, which are extrapolated from a Gaussian smearing of 0.2 eV. Each energy had a search for lower electronic states. rev-vdW-DF2's also tested for a magnet, and the other methods have spin only where it found one. Wavenumbers are with the slab held still, so by the reduced mass the stretch of a bond to one of its atoms is too low, by up to about half where that atom is much the lighter. Reactants and products are each at their lowest found, and apart, from runs that aren't among those timed here. Atoms count as bonded within 1.22 times the sum of their covalent radii plus 0.1 Å, and hollows of different stacking aren't told apart.", "search": "The learned potential PET-MAD began 18 scans and 40 guesses with the bonds half made, and refined the lowest, which it also tried at 24 other places. Another learned potential climbed from 32 copies of the lowest tops. DFT tried 3 of the lowest paths, and a lower one may exist. Moves between sites and conformers are taken to be faster than the step. One calculator jumped between all these structures, which is the likely cause of any warning on its trajectory's energy.", "known_errors": ["Against 15 barriers of small molecules on Ru, Rh, Ir and NiAl, derived from measurements (three are those of functionals that match molecular beams, one of them RPBE), the mean absolute error was 0.41 eV (46% of the mean size) in rev-vdW-DF2, 0.50 (55%) in r²SCAN+rVV10, 0.35 (39%) in optB88-vdW and 0.16 (18%) in RPBE. On average rev-vdW-DF2 put the 7 from the gas 0.56 eV (77%) too low, the 5 splittings on the surface 0.29 eV (31%) too low and the 3 recombinations 0.28 eV (22%) too high. In rev-vdW-DF2, 29 differences between them of over 0.2 eV (0.87 on average) were 58% off, and 86% had the right sign. So rev-vdW-DF2 missed our pass mark (0.2 eV and 25%, with differences under 50% off and 85% right in sign). RPBE met it. Trends between faces are barely tested. No measured case had a halogen, a precursor or a large ligand, or was on Mo or a silicide.", "A random 162 steps were searched again on PET-MAD alone, about three times as hard and from another seed. In rev-vdW-DF2 its top was over 0.1 eV lower (about 14% of a typical barrier) in 24, and that much higher in 11. Only 10 of the lower ones were converged saddles that lead to the products, and those were at most 0.5 eV lower.", "As a test of the program alone, VASP made r²SCAN+rVV10 single points on the same structures for 1099 steps of smaller fragments without spin. Its barriers differed from our DFT code's by a mean 0.004 eV (0.6% of their mean size), and by at most 0.03."], "outcome": "The top is a saddle that was converged on DFT's forces, with a negative curvature along its mode. DFT relaxations from its two sides gave the structures before and after it. Those could stop at 0.05 eV/Å, so either may be a shelf and no true minimum.", "top_above_the_reactants_eV": {"rev-vdW-DF2": 0.14, "r²SCAN+rVV10": 0.18, "optB88-vdW": 0.16, "RPBE": 0.1, "range": "0.08 eV, 55% of their mean size (0.04 eV without RPBE)"}, "reaction_energy_eV": {"rev-vdW-DF2": -0.98, "r²SCAN+rVV10": -1.21, "optB88-vdW": -1.02, "RPBE": -1.4, "range": "0.42 eV, 36% of their mean size (0.23 eV without RPBE)", "signs": "agree"}, "rates": {"about": "By transition-state theory, at kT/h over the highest in free energy of the top and the two sides, with no tunnelling, diffusion or count of equivalent paths. Where two fragments meet, a constant is per site, and is to be multiplied by both coverages. The adsorbate's atoms vibrate harmonically on a rigid slab, with imaginary modes and those under 50 cm⁻¹ raised to that, which understates the entropy of what is loosely bound.", "°C": [200, 300, 400], "forward": {"rev-vdW-DF2_zero_point_change_to_the_top_eV": -0.01, "rev-vdW-DF2_prefactor_over_the_top_at_300_°C_per_s": "4.8e+12", "log10_rate_constant_per_s": {"rev-vdW-DF2": [11.3, 11.5, 11.7], "r²SCAN+rVV10": [10.9, 11.2, 11.4], "optB88-vdW": [11.1, 11.4, 11.6], "RPBE": [11.7, 11.9, 12.0], "range": [0.8, 0.7, 0.6], "range_without_RPBE": [0.4, 0.3, 0.3]}}, "backward": {"rev-vdW-DF2_zero_point_change_to_the_top_eV": -0.03, "rev-vdW-DF2_prefactor_over_the_top_at_300_°C_per_s": "2.6e+12", "log10_rate_constant_per_s": {"rev-vdW-DF2": [0.7, 2.8, 4.3], "r²SCAN+rVV10": [-2.2, 0.4, 2.2], "optB88-vdW": [0.1, 2.3, 3.8], "RPBE": [-3.3, -0.5, 1.4], "range": [4.0, 3.3, 2.9], "range_without_RPBE": [2.9, 2.4, 2.1]}}}, "in_rev-vdW-DF2": {"apart": {"SiBr3*": "Br to 2 Mo (×2); Si to 1 Si", "Br*": "Br to 2 Mo", "SiBr2*": "Si to 2 Mo"}, "along_the_path": {"before": {"eV_against_the_top_on_the_structures_mesh": -0.12, "parting_Br1–Si2_Å": 2.73, "bonded": "Br to 2 Mo (×2); Si to 1 Si"}, "top": {"eV_against_the_top_on_the_structures_mesh": 0.0, "parting_Br1–Si2_Å": 3.06, "bonded": "Br to 2 Mo (×2); Si to 1 Si"}, "after": {"eV_against_the_top_on_the_structures_mesh": -0.75, "parting_Br1–Si2_Å": 3.47, "bonded": "Br to 2 Mo (×2); Si to 3 Mo and 3 Si"}}, "at_the_top": {"bonds_to_the_slab_Å": {"Br1–Mo(s)": [2.63, 2.65], "Si2–Si(s)": [2.44], "Br4–Mo(s)": [2.63, 2.65]}, "own_bonds_Å": {"Si2–Br3": 2.38}, "bader_charge_e": -0.81, "bader_charges_e": {"Br1": -0.44, "Si2": 0.65, "Br3": -0.58, "Br4": -0.44}, "work_function_eV": {"clean": 4.92, "with_it": 5.09}, "d_band_centre_of_the_bonded_atoms_when_clean_eV": -0.32, "largest_move_of_a_slab_atom_Å": 0.18, "wavenumbers_cm-1": "53i 30 35 64 91 99 111 114 165 167 243 261", "structure_Å": "Br1 0.00 0.00 1.29; Si2 2.71 -1.42 1.37; Br3 1.37 -2.82 2.76; Br4 4.28 -3.97 1.30; Mo(s) 1.24 0.66 -0.92; Mo(s) -0.62 -1.31 -0.93; Si(s) 2.13 -2.01 -0.92; Mo(s) 4.87 -2.71 -0.93; Mo(s) 3.04 -4.70 -0.93"}}, "notes": ["Past the top further bonds part, to give SiBr* + 2 Br*, so the path doesn't end at the equation's products, and any backward rate follows only from detailed balance."], "run_times": ["a search for a fragment's poses with the learned potential PET-MAD (58 atoms): 336 s on 16 vCPUs (Intel Xeon).", "a search for a step's saddles with the learned potential PET-MAD (58 atoms): 521 s on 16 vCPUs (AMD EPYC).", "rev-vdW-DF2 search for a saddle and its ends in our DFT code, with the learned potential PET-MAD choosing the steps, 2 runs (58 atoms): 131 to 1,336 s each on 16 vCPUs (AMD EPYC, Intel Xeon).", "rev-vdW-DF2 relaxation of a slab in our DFT code (54 atoms): 20 s on 16 vCPUs (AMD EPYC).", "rev-vdW-DF2 single point on a slab in our DFT code, with a search for lower electronic states, 3 runs (54 to 58 atoms): 14 to 182 s each on 16 vCPUs (AMD EPYC, Intel Xeon).", "r²SCAN+rVV10 single point on a slab in our DFT code, with a search for lower electronic states, 2 runs (54 to 58 atoms): 64 to 105 s each on 16 vCPUs (AMD EPYC, Intel Xeon).", "optB88-vdW single point on a slab in our DFT code, with a search for lower electronic states, 2 runs (54 to 58 atoms): 19 to 77 s each on 16 vCPUs (AMD EPYC, Intel Xeon).", "RPBE single point on a slab in our DFT code, with a search for lower electronic states, 2 runs (54 to 58 atoms): 16 s each on 16 vCPUs (AMD EPYC).", "searches for saddles and their ends with a learned potential, and not DFT (58 atoms): 27 s on one shared H100.", "rev-vdW-DF2 force constants of an adsorbate by finite differences in our DFT code (58 atoms): 264 s on 16 vCPUs (Intel Xeon)."]}